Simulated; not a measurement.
{"film": "amorphous In–Ga–Zn oxide (In:Ga:Zn = 1:4:1)", "defect": "an oxygen vacancy", "method": "Plane-wave PAW DFT in VASP 6.6.1, with the potentials In_d, Ga_d_GW, Zn, O and H, at 450 eV, in a periodic amorphous cell of about 72 metal atoms, made self-consistent at the one k-point (¼, ¼, ¼). Each run begins with a rough one in PBEsol, which in a charged cell gives a BRMIX warning, as it starts from neutral atoms. Every run is a single point at a structure that r²SCAN relaxed in our DFT code, in a cell that a learned potential had quenched. A defect's structure is a minimum from a search about one site. It needn't be the lowest there, nor its charge the stable one. The cell has one defect for about 100 O, and a uniform background cancels any charge. Its O are matched to the perfect film's by the least movement, which also names any vacant site, and a distance from the defect is from the nearest of that site and its H. r²SCAN and LAK are meta-GGAs, and HSE06 is a screened hybrid. A shift is a core electron's binding energy, as XPS sees it, less its element's mean in the perfect cell. An initial-state shift has no hole, and is that of the depth of r²SCAN's 1s level, for the metals too. A shift with the hole comes from the cost in total energy of taking an electron from one atom's O 1s, In 3d, Ga 2p or Zn 2p shell and out of the cell, while the valence electrons relax, without spin, and the atoms and the other core electrons are held. That cost less the 1s level's depth is set against its mean over eight O, or two atoms of that metal, drawn at random from the perfect cell, and the difference is added to the initial-state shift. A defect's cell is aligned with the perfect one on the levels of the half of the atoms that lie furthest from the defect. The atoms described are any hydroxyl's O, the nearest metal to any H on metal and, where electrons are trapped, the nearby metal or pair of metals whose spheres gain most s electrons in r²SCAN. Beside an H, those must also match the metals that hold the electrons in our DFT code. If that leaves no O or no metal, the most changed one is added, which is that within 4 Å whose 1s level the defect moves most, up or down. In, Ga and Zn count as bonded to O within 2.65, 2.35 and 2.5 Å, and to H within 2.45, 2.2 and 2.25, and H to O within 1.3.", "film's_making": "The film is modelled by 8 cubic, periodic and stoichiometric cells of 174 atoms, with no surface and no hydrogen of their own. A learned potential cooled each from a melt, at 10 K/ps from 1,900 to 700 K, at no pressure. r²SCAN relaxed the cells to zero pressure, though a cube keeps a shear stress of about 1 GPa, and aged them: it put a vacancy (neutral, and +2) or a proton at each O, or a hydride beside each metal atom, relaxed, undid that and relaxed again, and kept any form that was over 0.04 eV lower with no O–O or metal–metal bond. A wider search can still find lower ones. A sputtered or ALD film isn't made so, and its structure may differ.", "known_errors": "An initial-state shift can have the wrong sign beside a defect: in our first 450 or so defects, r²SCAN's hole added 0.4 to 1.0 eV at a hydroxyl, and took 0.3 to 1.0 eV from a metal with trapped electrons, 0.2 ± 0.1 from a hydride's metal and 0.1 ± 0.2 from an O beside a vacancy. Beside a charged defect that was alone, with no free carriers, the shifts would be roughly 0.2 eV higher for each positive charge and lower for each negative one, which can be 100% of them, and that isn't added. The few drawn atoms leave the zero of the shifts with a hole unsure by about 0.04 eV, or 8% of a shift of 0.5 eV. In five defects' cells, a cutoff of 600 eV or four k-points moved r²SCAN's shifts by at most 0.01 eV, or 2% of their mean size. Between gases, such shifts were within about 5% of those of PySCF with all electrons, though each metal had only two or three gases. No larger cell was tried, and no second code has repeated a film.", "lab_check": "Against hydroxyls' measured O 1s shifts in eight crystalline hydroxides and oxyhydroxides, r²SCAN's were 14% (0.16 eV) off on average, mostly too small, which passes our bar of 25%. LAK's and HSE06's were 12% off. In amorphous InGaZnO₄, ZnGa₂O₄ and ZnAl₂O₄, seven separations of O 1s from a metal's line, less the same in that metal's own oxide, were 92% (0.23 eV) off in r²SCAN, which misses that bar, though the sources themselves scatter by 0.1 to 0.3 eV. The shifts of metal–metal bonds in GaSe and InSe had the right sign and were 33% too small, but are too few for a test. No shift at a vacancy or a hydride was checked.", "series": "XPS shifts: oxygen vacancies in amorphous In–Ga–Zn oxide (In:Ga:Zn = 1:4:1)", "cell": {"name": "cell 3, site 107", "atoms_with_no_defect": "In12 Ga48 Zn12 O102", "side_Å": 12.95, "film's_density_g/cm³": 5.53}, "charge": "+2", "metals_about_the_vacant_site_in_the_perfect_film": "Ga3", "atoms_within_4_Å_of_the_defect_or_described_below,_by_their_numbers_in_this_cell,_xyz_in_Å": "the vacant site: 0.00 0.00 0.00; O 129: -0.77 -1.12 0.89; Ga 40: -1.61 -0.31 -0.55; O 171: -0.33 -0.35 -1.94; Ga 55: 0.44 -0.38 2.21; Ga 23: 1.38 0.29 -1.84; O 112: 2.26 -0.53 -0.41; O 170: -2.56 1.05 0.45; O 74: 1.10 2.08 -1.91; O 78: -0.54 1.04 2.86; O 135: 2.16 0.11 2.43; Ga 45: 2.34 -2.40 -0.28; O 91: 0.25 3.34 0.46; O 108: 0.91 -3.05 -1.17; O 89: -2.83 -1.09 -1.65; Ga 37: -1.20 -2.61 2.16; In 11: -0.60 3.17 -1.61; O 103: 0.29 -2.01 3.07; Ga 50: 3.78 0.45 0.08; In 4: -1.84 2.51 2.22; O 121: -2.36 2.24 -2.08; In 8: -1.54 -1.62 -3.26; Ga 52: 2.11 3.31 0.73", "atoms": [{"line": "O 1s of atom 170", "is": "the most changed O within 4 Å", "neighbours_(and_how_many_O_each_metal_has)": "Ga at 1.93 Å (4 O), Ga at 1.94 Å (4 O), In at 2.33 Å (5 O), In at 2.41 Å (5 O)", "from_the_defect_Å": 2.8, "in_the_perfect_film": "Ga at 1.86 Å (4 O), Ga at 1.87 Å (4 O), In at 2.18 Å (5 O)", "moved_from_there_Å": 0.52, "initial-state_shift_in_r²SCAN_eV": 1.01, "of_which_the_change_from_the_perfect_film_eV": 0.77, "shift_with_the_hole_eV": {"r²SCAN": 0.68, "LAK": 0.71, "HSE06": 0.72}}, {"line": "Ga 2p of atom 40", "is": "the most changed metal within 4 Å", "neighbours": "O at 1.82, 1.86, 1.89 and 1.94 Å; nearest metal In at 3.01 Å", "from_the_defect_Å": 1.73, "in_the_perfect_film": "O at 1.81, 1.82, 1.86 and 1.87 Å; nearest metal Ga at 3.11 Å", "moved_from_there_Å": 0.41, "initial-state_shift_in_r²SCAN_eV": 0.41, "of_which_the_change_from_the_perfect_film_eV": 0.54, "shift_with_the_hole_eV": {"r²SCAN": 0.37, "LAK": 0.4, "HSE06": 0.41}}], "other_atoms_within_4_Å": {"columns": "the atom (and its neighbours), its distance from the defect in Å, its initial-state shift in r²SCAN, and the change in that from the perfect film, in eV", "rows": ["O 129 (Ga3, was InGa2) 1.63 0.44 0.54", "O 171 (InGa2) 2.00 0.23 0.58", "Ga 55 (4 O) 2.28 0.17 0.16", "Ga 23 (4 O) 2.31 0.18 0.33", "O 112 (Ga3) 2.36 0.77 0.39", "O 74 (InGaZn) 3.03 -0.11 0.43", "O 78 (InGa2) 3.09 0.32 0.11", "O 135 (Ga2Zn) 3.25 -0.33 0.18", "Ga 45 (4 O) 3.36 -0.01 0.14", "O 91 (InGa2) 3.38 0.27 0.21", "O 108 (InGaZn) 3.39 -0.24 0.03", "O 89 (In2Ga) 3.45 -0.37 -0.28", "Ga 37 (4 O) 3.60 0.33 0.26", "In 11 (5 O) 3.60 0.10 0.24", "O 103 (Ga3) 3.68 -0.07 -0.26", "Ga 50 (4 O) 3.81 0.24 0.14", "In 4 (5 O) 3.82 0.31 0.27", "O 121 (InGaZn) 3.86 0.26 0.45", "In 8 (5 O) 3.96 -0.19 0.25", "Ga 52 (4 O) 4.00 0.09 0.06"]}, "initial-state_shifts_in_r²SCAN_of_the_cell's_101_O": {"mean_change_from_the_perfect_film_of_the_12_within_4_Å_eV": 0.26, "greatest_eV": {"here": 1.01, "at_the_same_sites_in_the_perfect_film": 0.74}, "number_over_+0.8_eV": {"here": 1, "at_the_same_sites_in_the_perfect_film": 0}}, "rough_addition_to_the_shifts_beside_the_defect_if_it_were_alone,_with_no_background_or_free_carriers,_as_a_point_charge_in_the_film's_calculated_static_permittivity_eV": 0.43, "mean_seconds_for_one_hole_on_16_vCPUs,_with_the_last_two_starting_from_r²SCAN's_orbitals": {"the start in PBEsol": 266, "r²SCAN": 388, "LAK": 384, "HSE06": 2524}, "run_times": ["r²SCAN ground state, with core levels and field gradients, in VASP, 2 runs (173 to 174 atoms): 607 to 761 s each on 16 vCPUs (AMD EPYC, Intel Xeon).", "single points with a core hole in r²SCAN, then LAK, then HSE06, in VASP, 2 runs (173 atoms): 3,332 to 3,794 s each on 16 vCPUs (Intel Xeon).", "LAK ground state, with core levels and field gradients, in VASP (173 atoms): 785 s on 16 vCPUs (Intel Xeon).", "HSE06 ground state, with core levels and field gradients, in VASP (173 atoms): 5,766 s on 16 vCPUs (Intel Xeon)."]}